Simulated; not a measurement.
{"formula": "BaCu2F7", "space_group": "C2/c", "property": "relaxed structure and formation energy", "method": {"name": "r²SCAN", "program": "dft", "known_error": "On oxides and halides in our tests, it missed measured formation enthalpies by 0.07 eV per atom and volumes by 1% on average. Its competing phases and elements may have used any of our builds. Put on one zero, their energies agreed within 0.13 meV per atom in nine of ten, but about one magnetic run in fifty ended in another state."}, "notes": ["A learned potential took the relaxation's first steps, and DFT finished it. No distortion of lower symmetry was looked for, except any that an order of spins or orbitals brings, so the crystal may be unstable against one.", "The hull is built from a list of measured and predicted phases of these elements, in the same method. Most of those were relaxed by a learned potential and then loosely by DFT, which in a few left the potential's cell as it was.", "In our tests the cohesive energies of 22 transition metals missed by 0.4 eV per atom on average, and a compound carries its elements' errors in proportion.", "A label such as F1 counts that element's sites, in the structure's order.", "The formation energy is relative to bcc Ba, fcc Cu and F₂ molecules.", "Our list of phases has no other structure of this formula, so none was compared.", "Without a U, r²SCAN can turn an insulating oxide or halide with moments into a metal.", "r²SCAN can give a metal moments that are too large, or that the real one lacks, and can choose the wrong order."], "caution": "Some of these results are doubtful; see the notes after them.", "structure": {"cell": {"a": 10.549, "b": 9.834, "c": 5.563, "beta": 118.2}, "sites": [["Ba", "4e", 0, 0.186, 0.25], ["Cu", "8f", 0.1881, 0.3912, 0.879], ["F", "4e", 0, 0.6868, 0.25], ["F", "8f", 0.1289, 0.044, 0.0097], ["F", "8f", 0.1294, 0.45, 0.506], ["F", "8f", 0.2485, 0.2174, 0.7735]], "relaxed_in": "r²SCAN", "before_relaxation": {"source": "a guess, made by putting other elements into another crystal's structure, and relaxing or resizing it with learned potentials", "space_group": "C2/c", "cell": {"a": 10.505, "b": 9.745, "c": 5.921, "beta": 118.25}, "sites": [["Ba", "4e", 0, 0.1884, 0.25], ["Cu", "8f", 0.1877, 0.3955, 0.8613], ["F", "4e", 0, 0.6722, 0.25], ["F", "8f", 0.1281, 0.0402, 0.0284], ["F", "8f", 0.1363, 0.449, 0.4639], ["F", "8f", 0.2368, 0.2348, 0.7617]]}}, "values": {"formation_energy_eV_per_atom": -2.551, "energy_above_hull_meV_per_atom": 0, "cohesive_energy_eV_per_atom": 4.15, "band_gap_eV": 0.0, "states_at_fermi_level_per_eV_per_atom": 0.13, "unenhanced_sommerfeld_coefficient_mJ_per_K2_per_mol_of_atoms": 0.3, "density_g_per_cm3": 5.19, "volume_Å3_per_atom": 12.72, "magnetic_order": "antiferromagnetic", "kind_of_order_is_decided_in_this_method": true, "net_moment_μB_per_formula_unit": 0.0, "dimensions_of_bonding": 3, "is_polar": false, "nearest_neighbours_Å": {"Cu–F": 1.84, "Ba–F": 2.68}, "neighbours": {"Ba": "12 F at 2.68 to 3.05 Å [BaF₁₂ anticuboctahedron]", "Cu": "6 F at 1.84 to 2.03 Å [CuF₆ octahedron, uneven bonds, angles 80 to 99°]", "F1": "2 Cu at 1.92 Å (133° apart) and 2 Ba at 3.05 Å", "F2": "1 Cu at 1.84 Å and 2 Ba at 2.68 and 2.70 Å", "F3": "2 Cu at 1.93 and 1.95 Å (129° apart) and 1 Ba at 2.97 Å", "F4": "2 Cu at 2.01 and 2.03 Å (100° apart) and 2 Ba at 2.87 and 2.88 Å"}, "shortest_distances_of_other_pairs_Å": {"Cu–Cu": 3.09, "Ba–Cu": 3.7}, "lowest_mixture_of_other_formulas": [{"formula": "Ba2Cu3F12", "space_group": "P-1", "share_of_atoms": 0.85, "formation_energy_eV_per_atom": -2.672, "structure_is_by_analogy": true}, {"formula": "CuF2", "space_group": "P2_1/c", "share_of_atoms": 0.15, "formation_energy_eV_per_atom": -1.833, "structure_is_from": "the Materials Project"}], "energy_above_that_mixture_meV_per_atom": -5}, "notes_on_the_results": {"notes": ["The states at the Fermi level are averaged over about 0.1 eV. Its bands overlap so little that this average may be what gives it most of them, so they and the Sommerfeld coefficient are only rough.", "Through its 12 F, Ba shares faces with 2 Cu, edges with 4 Ba and 4 Cu, and corners with 2 Ba and 6 Cu. Through its 6 F, Cu shares a face with 1 Ba, edges with 2 Ba and 1 Cu, and corners with 3 Ba and 3 Cu (Cu–F–Cu 129 to 133°).", "Any gap is under 0.05 eV, as the valence and conduction bands touch or nearly do. They are at most 0.02 eV apart."]}, "run_times": {"relaxation_and_ground_state": ["The learned potential PET-MAD, first guess at the structure, which DFT may not use (20 atoms): 13 s on 4 vCPUs (AMD EPYC).", "r²SCAN single point (20 atoms, 36 k-points, spin-polarised): 24 s on 4 vCPUs (AMD EPYC).", "r²SCAN single point, 20 runs: from 9 s (20 atoms, 120 k-points, light settings) to 92 s (40 atoms, 180 k-points, spin-polarised) on 16 vCPUs (AMD EPYC), summing to 9.3 min.", "r²SCAN relaxation, 7 runs (spin-polarised): from 23 s (20 atoms, 90 k-points, 2 steps) to 59 s (20 atoms, 168 k-points, 7 steps) on 16 vCPUs (AMD EPYC), summing to 4.8 min.", "r²SCAN single point with band energies, 2 runs (40 atoms, 180 k-points, spin-polarised): 77 s (bands at 11 k-points) and 3.5 min (bands at 176 k-points) on 16 vCPUs (AMD EPYC).", "Together these used 5.1 vCPU-hours."]}}